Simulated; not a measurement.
{"formula": "ZnTiAs2O6", "space_group": "Cm", "property": "large polarons", "method": {"name": "r²SCAN, by Fröhlich's model and Feynman's solution of it, from the band masses, the Born charges and the vibrations at Γ", "program": "dft", "known_error": "In our tests on six simple semiconductors and halides, the electrons' coupling lay within 20% of the value that follows from measurements in five (listed by Devreese, arXiv:cond-mat/0004497) and was half of it in CuCl (whose measured phonon we took from memory), and holes, edges of d or f bands and compounds of Pb, Bi or Po weren't tested."}, "notes": ["Spin–orbit coupling is left out. Where an edge is made of the levels of As, other than s levels, it can change that carrier's mass severalfold, and the other values change with the mass.", "Masses are in electron masses, at the polar phonons' energy from each band edge, and α is the Fröhlich coupling. The model leaves out short-range forces, which can trap a carrier whatever its α.", "Here k is in the reciprocal vectors of the cell that is given.", "The remaining notes are on the crystal's structure and ground state.", "In a wide-gap oxide of Ti, V, Nb, Ta, Mo or W, the gap in r²SCAN is typically 0 to 15% below the measured edge of absorption, by our tests."], "caution": "Some of these results are doubtful; see the notes after them.", "structure": {"cell": {"a": 9.525, "b": 5.705, "c": 6.402, "beta": 128.25}, "sites": [["Zn", "2a", 0, 0, 0], ["Ti", "2a", 0.4969, 0, 0.5647], ["As", "2a", 0.1756, 0, 0.5988], ["As", "2a", 0.6842, 0, 0.0921], ["O", "2a", 0.2411, 0, 0.385], ["O", "2a", 0.7604, 0, 0.8926], ["O", "4b", 0.0221, 0.2413, 0.4169], ["O", "4b", 0.0245, 0.2829, 0.8618]], "relaxed_in": "r²SCAN", "starting_structure": "a calculated one from the Alexandria database"}, "values": {"electron_frohlich_coupling": 3.8, "electron_polaron_binding_meV": 294, "electron_polaron_mass_m_e": 10, "hole_frohlich_coupling": null, "hole_polaron_binding_meV": null, "hole_polaron_mass_m_e": null, "mean_longitudinal_polar_phonon_meV": 72}, "ground_state": {"method": "r²SCAN", "program": "dft", "energy_above_hull_meV_per_atom": 76, "magnetic_order": "none"}, "notes_on_the_results": {"notes": ["ε∞ is 4.24 and ε₀ is 10.9, and 1/ε∞ − 1/ε₀, as a mean over directions, is 0.143. The longitudinal polar modes that screen most lie between 41 and 98 meV.", "Electrons, at a point near k = (0.02, 0.11, 0.49): the conductivity mass is 3.1, and α uses ⟨√m⟩² = 3.6. Summed over the polar modes, α is 3.80, and with a mean phonon of 73 meV the length √(ħ/2mω) is 3.8 Å. The polaron is bound by 294 meV, and its mass is 10. With the band's anisotropy, the coupling is taken to add to the polaron's mass as α = 4.67 would in a round band. By direction and band, the masses run from about 1.6 to 9.3 or more, so one mass stands for them only roughly. So heavy a carrier, with so short a length, may really be a small polaron, which this model doesn't describe.", "Holes, at a point near k = (1.07, 0.2, −0.21): the conductivity mass is 5.8, and α uses ⟨√m⟩² = 8.2. Summed over the polar modes, α is 5.77, and with a mean phonon of 72 meV the length √(ħ/2mω) is 2.5 Å. The polaron is bound by 463 meV, and its mass is 160. With the band's anisotropy, the coupling is taken to add to the polaron's mass as α = 7.81 would in a round band. By direction and band, the masses run from about 2.6 to 29 or more, so one mass stands for them only roughly. The polaron's binding and mass are unsure, since so strongly coupled a carrier may well trap itself and hop, which a large polaron's model doesn't describe. None of these numbers for the holes counts as a value, since in r²SCAN another valley at a point near k = (1.08, 0.2, −0.21), or a flat stretch of the band, lies within 0.05 eV of their edge, and the model leaves that out.", "The remaining notes are on the crystal's structure and ground state.", "The crystal's relaxation began in space group P1 with 10 atoms in the primitive cell, and ended within 0.03 Å of the higher symmetry of space group Cm."]}, "run_times": {"this_property": ["r²SCAN DFPT Γ-point phonons, permittivity and Born charges with their ground state (10 atoms, 4×4×4 k-mesh, further k-points of its own for the field's response): 38 s on 16 vCPUs (Intel Xeon).", "r²SCAN single point with band energies, 2 runs (10 atoms, 4×4×4 k-mesh, bands at 393 k-points): 18 to 23 s each on 16 vCPUs (Intel Xeon).", "r²SCAN single point with band energies, 5 runs (10 atoms, 4×4×4 k-mesh): from 12 s (bands at 1 k-point) to 29 s (bands at 120 k-points) on 4 vCPUs (Intel Xeon), summing to 93 s.", "Together these used 27 vCPU-minutes."]}}